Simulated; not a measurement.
{"formula": "K2CrNp2S6", "space_group": "C2/m", "property": "Bader charges", "method": {"name": "r²SCAN+rVV10, with Bader's analysis of the density", "program": "our DFT code", "known_error": "In our tests on over 100 crystals, our DFT code's and VASP's mean charges of an element differed by 0.01 e in the median, and by about 0.3 e at most, in perchlorates, where our DFT code's match a calculation with all the electrons."}, "notes": ["Sites are numbered by element in the order of the structure's list, and are given only where an element's atoms differ by 0.05 e or more.", "A range is over the atoms of one site, which the magnetic order or its distortion makes unlike.", "A Bader charge is not an oxidation state: in a salt it's usually smaller, and in an alloy it also counts how the atoms share the space.", "Our own script averages the atoms' charges, and gives any maximum of the density on a bond between two like atoms of a non-metal or metalloid to those atoms.", "The values leave out spin–orbit coupling.", "The remaining notes are on the crystal's structure and ground state.", "A partly filled 5f shell has several states in r²SCAN, and a calculation can end in one that is up to 0.1 eV per atom above the lowest, with another gap and another ranking of the magnetic orders.", "The ground state's moments on neptunium are the spins alone, without the orbital moments that spin–orbit coupling brings. The real moments on neptunium, and their order, may be quite different, or they may vanish.", "r²SCAN puts the filled 5f levels of neptunium too high and the empty ones too low, so the real gap may be much wider than r²SCAN's.", "The ground state's two gaps alone don't show whether spin–orbit coupling has inverted the bands.", "With spin–orbit coupling a gap in r²SCAN+rVV10 is usually too narrow, unless the bands are inverted, so it needn't be nearer the real one than the gap without.", "r²SCAN+rVV10 can choose the wrong magnetic order, or give one to a crystal that really has none."], "caution": "The crystal's structure or ground state is in some doubt; see the notes after the results.", "structure": {"cell": {"a": 6.767, "b": 11.53, "c": 7.749, "beta": 107.34}, "sites": [["K", "4g", 0, 0.1718, 0], ["Cr", "2c", 0, 0, 0.5], ["Np", "4h", 0, 0.3336, 0.5], ["S", "4i", 0.2345, 0, 0.3084], ["S", "8j", 0.2201, 0.1527, 0.6935]], "relaxed_in": "r²SCAN+rVV10", "starting_structure": "a calculated one from the Alexandria database"}, "values": {"mean_charges_e": {"K": 0.82, "Cr": 1.42, "Np": 1.95, "S": -1.16}, "charges_of_unlike_sites_e": {"Np": {"from": 1.91, "to": 1.99}}, "mean_basin_volumes_Å3": {"K": 21.8, "Cr": 10.3, "Np": 19.8, "S": 31.2}}, "ground_state": {"method": "r²SCAN+rVV10", "program": "our DFT code", "energy_above_hull_meV_per_atom": 70, "magnetic_order": "ferromagnetic", "kind_of_order_is_decided_in_this_method": false}, "notes_on_the_results": {"notes": ["The basins leave out 3% of the cell, where the density is under 0.001 electrons per bohr³.", "The remaining notes are on the crystal's structure and ground state.", "The magnetic order is undecided, since an order that lay near or below parallel spins in rougher runs has no final run on this structure.", "Relaxing the crystal in its magnetic order failed or led to another order, so its structure is not its own minimum.", "A distortion to a lower symmetry shifts atoms by up to 0.07 Å, which is averaged out in the structure that is given."]}, "run_times": {"this_property": ["Our DFT code, r²SCAN+rVV10 single point with Bader charges (11 atoms, 360 k-points, spin-polarised): 7.9 min on 16 vCPUs (Intel Xeon)."]}}